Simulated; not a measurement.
{"fragment": "cyclo[CCH(O)CH2CH2CCHCH2CH]", "formula": "C8H9O", "face": "Ru(0001)", "about": "Part of a network of reactions for the thermal atomic layer deposition of Ru on itself. The slab was cut from the crystal at rev-vdW-DF2's lattice (a = 2.711, c = 4.276 Å), and is 6.4 Å thick, with its lowest 50% of atoms held. In rev-vdW-DF2's tests of this slab with Cl, CO and an adatom, a finer k-mesh than the energies' moved an energy of adsorption by up to 0.01 eV (0.5%), a wider cell (where the site was the same) by 0.01 eV (0.6%), and more held layers by 0.07 eV (3.3%), where the percentages are of those energies' mean size.", "method": "Plane-wave PAW DFT. rev-vdW-DF2 made the structures and vibrations, from starts that learned potentials proposed, and r²SCAN+rVV10, optB88-vdW and RPBE are single points on those structures. optB88-vdW is close kin to rev-vdW-DF2, so their agreement shows little, and RPBE has no dispersion, so it binds large fragments too weakly. A star marks what is adsorbed. Each fragment is alone in its cell on a clean face, where a film that grows is crowded and rough. Energies are electronic, with no zero-point energy unless they say so. The slab is Ru64, with its lowest 32 atoms held, in a cell of 1.02 nm² by 25 Å, with a dipole correction. Its k-mesh is 2×2 shifted for structures and 3×3 shifted for energies, which are extrapolated from a Gaussian smearing of 0.2 eV. Each energy had a search for lower electronic states. rev-vdW-DF2's also tested for a magnet, and the other methods have spin only where it found one. Free molecules and solids were relaxed in rev-vdW-DF2 too, in cells and meshes of their own, and each method has one cutoff for them and the slab. Atoms count as bonded within 1.22 times the sum of their covalent radii plus 0.1 Å, and hollows of different stacking aren't told apart. Wavenumbers are with the slab held still, so by the reduced mass the stretch of a bond to one of its atoms is too low, by up to about half where that atom is much the lighter.", "search": "The learned potential PET-MAD relaxed 112 starts, which were made by docking it at random sites. It then tried 96 changes to the lowest. Another learned potential relaxed 144 more starts. DFT relaxed 5 of the proposed structures.", "known_errors": ["Against 9 binding energies of H, O and small molecules on Ru, Rh and Ir, derived from measurements, the mean absolute error was 0.33 eV (29% of the mean size) in rev-vdW-DF2, 0.49 (43%) in r²SCAN+rVV10, 0.33 (29%) in optB88-vdW and 0.29 (25%) in RPBE. In rev-vdW-DF2, all of them were too strong. RPBE's error is mostly that of NH₃ and two alkanes, which it binds too weakly or not at all. In rev-vdW-DF2, 7 differences between them of over 0.2 eV (0.61 on average) were 25% off, and 100% had the right sign. So rev-vdW-DF2 missed our pass mark (0.2 eV and 25%, with differences under 50% off and 85% right in sign). Trends between faces are barely tested. No measured case had a halogen, a precursor or a large ligand, or was on Mo or a compound.", "A random 75 early fragments were searched again, about three times as hard and from another seed. In rev-vdW-DF2 that found a state over 0.1 eV lower (3% of a mean formation energy) in 6 of them, by at most 0.8 eV. The larger ones among them had had about 50 to 65 starts on PET-MAD, where later ones have 112."], "first_starts_that_became_something_else_on_PET-MAD": {"cyclo[C(O)CCHCH2CHCCH2CH2]* + H*": 17, "cyclo[CCCH2CH2CH(O)CCHCH2]* + H*": 7, "[O][CH]1[CH2][CH2][C]2[CH][CH2][CH][C]21*": 7, "[C]1[CH][CH2][CH][C]2[O][CH]2[CH2][CH2]1*": 4, "others": 22}, "formation_energy_eV": {"reaction": "H2O(g) + 8 CH4(g) → cyclo[CCH(O)CH2CH2CCHCH2CH]* + 12.5 H2(g)", "rev-vdW-DF2": 7.06, "r²SCAN+rVV10": 8.0, "optB88-vdW": 7.15, "RPBE": 10.61, "range": "3.55 eV, 43% of their mean size (0.94 eV without RPBE)", "signs": "agree"}, "in_rev-vdW-DF2": {"bonded": "O to 1 Ru; C to 2 Ru (×2); C to 1 Ru (×2)", "bonds_to_the_slab_Å": {"O1–Ru(s)": [1.96], "C4–Ru(s)": [2.1, 2.11], "C5–Ru(s)": [2.18], "C10–Ru(s)": [2.17], "C12–Ru(s)": [2.09, 2.1]}, "own_bonds_Å": {"O1–C2": 1.42, "C2–C4": 1.52, "C4–C5": 1.48, "C5–C7": 1.53, "C7–C10": 1.53, "C10–C12": 1.48, "C12–C13": 1.52, "C2–C16": 1.54, "C13–C16": 1.54}, "bader_charge_e": -1.15, "bader_charges_e": {"O1": -0.95, "C2": 0.51, "C4": -0.3, "C5": -0.14, "C7": 0.04, "C10": -0.14, "C12": -0.29, "C13": 0.04, "C16": 0.04}, "work_function_eV": {"clean": 5.3, "with_it": 4.51}, "d_band_centre_of_the_bonded_atoms_when_clean_eV": -1.46, "largest_move_of_a_slab_atom_Å": 0.08, "wavenumbers_cm-1": "109 126 159 182 247 285 301 348 360 377 413 422 444 523 551 623 626 676 780 789 806 827 868 883 906 922 954 979 993 1031 1087 1100 1108 1126 1140 1167 1212 1229 1246 1251 1294 1297 1388 1395 1428 2617 2818 2829 2904 2907 2913 2938 2952 2995", "poses_and_their_eV_above_it_on_the_structures_mesh": [["O to 1 Ru; C to 2 Ru (×2); C to 1 Ru (×2)", 0.0], ["O to 2 Ru; C to 2 Ru; C to 1 Ru (×3); H to 1 Ru; C to 3 Ru", 0.14], ["O to 2 Ru; C to 2 Ru (×4); H to 1 Ru", 0.15], ["O to 2 Ru; C to 3 Ru; C to 1 Ru (×2); C to 2 Ru", 0.15], ["O to 1 Ru; C to 2 Ru (×3); C to 1 Ru; H to 1 Ru", 0.26]], "structure_Å": "O1 0.00 0.00 2.00; C2 1.04 -0.72 2.64; H3 1.55 -0.02 3.34; C4 2.08 -1.26 1.67; C5 3.27 -2.04 2.08; H6 4.04 -1.45 2.61; C7 3.05 -3.40 2.75; H8 2.76 -3.24 3.81; H9 4.01 -3.95 2.79; C10 1.98 -4.25 2.07; H11 1.84 -5.21 2.60; C12 0.71 -3.60 1.67; C13 -0.23 -2.97 2.68; H14 -0.62 -3.75 3.36; H15 -1.16 -2.58 2.17; C16 0.38 -1.83 3.50; H17 1.12 -2.23 4.21; H18 -0.41 -1.35 4.10; Ru(s) -0.08 0.00 0.04; Ru(s) 2.60 -0.03 0.06; Ru(s) 1.24 -2.35 0.07; Ru(s) 4.00 -2.36 0.05; Ru(s) 2.64 -4.72 0.05; Ru(s) -0.08 -4.68 0.07"}, "run_times": ["a search for a fragment's poses with the learned potential PET-MAD (82 atoms): 518 s on 16 vCPUs (Intel Xeon).", "relaxations with a learned potential, and not DFT (82 atoms): 30 s on one shared H100.", "rev-vdW-DF2 relaxation of a slab, 6 runs (64 to 82 atoms): 29 to 176 s each on 16 vCPUs (AMD EPYC).", "rev-vdW-DF2 single point on a slab, with a search for lower electronic states, 3 runs (64 to 82 atoms): 18 to 417 s each on 16 vCPUs (AMD EPYC, Intel Xeon).", "r²SCAN+rVV10 single point on a slab, with a search for lower electronic states, 2 runs (64 to 82 atoms): 115 to 158 s each on 16 vCPUs (AMD EPYC).", "optB88-vdW single point on a slab, with a search for lower electronic states, 2 runs (64 to 82 atoms): 35 to 126 s each on 16 vCPUs (AMD EPYC, Intel Xeon).", "RPBE single point on a slab, with a search for lower electronic states, 2 runs (64 to 82 atoms): 31 to 86 s each on 16 vCPUs (AMD EPYC).", "rev-vdW-DF2 force constants of an adsorbate by finite differences in the DFT code, 3 runs (82 atoms): 609 to 932 s each on 16 vCPUs (AMD EPYC, Intel Xeon)."]}